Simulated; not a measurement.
{"material": "amorphous SiO₂/largely crystalline HfO₂ with an oxide layer of 75% Sr and 25% Al", "family": "dipole layers between amorphous silica and largely crystalline hafnia", "design": {"dopant": "Al", "codopant": "Sr", "share": 75}, "added_cations_1e14_per_cm2": {"Al": 1.81, "Sr": 5.44}, "method": "Learned potentials made this structure. NEP89 quenched the two films, and PET-MAD relaxed them, and then, with every mass set to 25 u, melted the middle of the stack at 5000 K, held it at 3200 K for 4.5 ps, cooled it to 1400 K in 9 ps and then to 100 K, and relaxed it. r²SCAN at 500 eV (PAW, Γ point, dipole correction) then relaxed it for up to 12 steps, towards 0.12 eV/Å. Atoms tagged 0 stayed where the potentials put them, and those tagged 2 moved as one body. The undoped stacks' and crystalline oxides' values were calculated beforehand in the DFT code, with the same PAW files. A threshold shift is the vacuum step of a blank, which is the same stack with a layer of HfO₂, less this stack's.", "check_against_measurements": "This method missed its check: for six elements, differences between mean shifts were 0.32 V off, where 0.25 was allowed and predicting no change gives 0.44. That supports a large change's direction, and not its size. The other quantities are unchecked. Measured with Al alone, in other stacks: +40 mV for each 10¹⁴/cm² (Suarez-Segovia et al., IEEE Electron Device Letters), and +0.12 V for 0.56 nm of its oxide (Zheng et al., IEEE Transactions on Electron Devices, 2022). Measured with Sr alone, in other stacks: the most negative of five caps of unknown dose (Kirsch et al., Applied Physics Letters, 2008), whose shifts were 0.25 to 0.6 V in size (Sivasubramani et al., VLSI Symposium 2007).", "limits": "There is no silicon channel, gate metal or fixed charge, and the layer was put at the interface by hand. The potentials have no explicit long-range electrostatics. PET-MAD's energies favour large dipoles more than r²SCAN's do, so it probably exaggerates differences between layers. The slab's free faces can set its gap. The melt's height is fixed by an assumed volume for each oxide, which the added thickness mostly repeats.", "note": "This is one small glass. Its step scatters from glass to glass by 0.6 to 1.2 V, depending on the layer, so only the mean of many is a prediction. A state's shares are as the DFT code divides it among the atoms, and another division would give other shares.", "zero_of_the_shifts": "The blank only adds HfO₂ to HfO₂, which should shift nothing, yet its vacuum step lies 0.26 ± 0.05 V from that of the stack with no layer, for an unknown cause. So the zero of these shifts is unsure by about that much, and those from the blank were mostly more negative than the measured ones.", "threshold_shift_of_all_cells_V": {"mean": -0.864, "standard_error": 0.083, "cells": 128, "mean_from_the_stack_with_no_layer": -0.599}, "r2SCAN": {"vacuum_step_hafnia_less_silica_eV": -0.983, "slab_gap_eV": 4.266, "highest_filled_state_shares": {"O": 0.94, "Si": 0.01, "Hf": 0.03, "Sr": 0.02, "Al": 0.0}, "lowest_empty_state_shares": {"O": 0.48, "Si": 0.02, "Hf": 0.46, "Sr": 0.04, "Al": 0.01}, "threshold_shift_V": -1.016, "largest_force_left_eV_per_angstrom": 0.073, "dopants": {"Al": {"effective_coordination_number": 3.9, "oxygen_bond_angstrom": 1.775, "share_of_its_oxygens_on_Si": 0.29, "share_of_its_oxygens_on_Hf": 0.57}, "Sr": {"effective_coordination_number": 4.9, "oxygen_bond_angstrom": 2.512, "share_of_its_oxygens_on_Si": 0.43, "share_of_its_oxygens_on_Hf": 0.52}}, "Si_O_Si_bridges": 44, "oxygens_on_one_Si": 8, "O_O_bonds": 0}, "HSE06_on_that_structure": {"vacuum_step_hafnia_less_silica_eV": -1.113, "slab_gap_eV": 5.261}, "structure_from_the_learned_potentials": {"cell_angstrom": [10.5, 10.5, 29.0], "elements": "O O O O Si O O Si O O O Si O O Si O O Si O O O O O O O O O O Si O Si O Si O O Si O Si O O O O Si O Si O O Si O O Si Si Si O O Si O O O O O Si Si O Si Si O Si Si Si O O O O O O O O O O O Hf Hf O Hf Hf O O O O O O O O O O O O O Hf O Hf O Hf O O O Hf O O O O Hf O O O O O Hf O Hf O Hf Hf Hf Hf Hf Hf Hf Hf O O O Hf Hf O O Hf O O O Hf O Hf O Sr Al O O O O O O Sr O Sr Al Sr Sr Sr O", "tags": "10111101010011110011001101001001100010001001010101010111000000010100100111211111222121211122212122222212121112221111221211211111212212222222111211111111111111111", "positions_angstrom": [[1.245, 1.861, 9.982], [8.316, 8.392, 5.454], [4.446, 5.725, 12.485], [2.22, 0.53, 11.966], [2.548, 1.825, 11.026], [7.8, 5.063, 11.95], [6.318, 6.711, 5.276], [4.268, 5.744, 14.177], [1.421, 1.264, 5.529], [6.335, 0.895, 10.389], [6.534, 1.057, 5.954], [5.37, 5.598, 5.967], [4.37, 9.561, 10.151], [4.211, 5.484, 9.849], [8.803, 9.219, 11.534], [10.113, 4.063, 12.707], [9.181, 1.003, 5.596], [1.27, 0.757, 8.826], [7.858, 10.315, 12.234], [8.007, 2.418, 11.912], [0.269, 9.429, 5.73], [5.67, 9.144, 5.762], [8.439, 7.706, 12.081], [3.189, 7.621, 8.591], [2.613, 5.385, 7.57], [6.212, 6.894, 10.859], [7.86, 4.992, 8.132], [8.038, 2.604, 7.312], [4.634, 6.501, 11.105], [3.978, 0.631, 5.73], [2.709, 4.539, 6.186], [8.881, 6.311, 9.936], [3.056, 8.69, 9.809], [3.137, 3.019, 6.483], [5.168, 0.045, 8.028], [8.206, 8.943, 8.354], [1.745, 9.703, 9.532], [0.126, 0.5, 6.113], [1.202, 4.577, 5.594], [2.591, 0.856, 7.9], [2.707, 3.09, 11.962], [9.595, 8.329, 7.776], [6.825, 8.054, 6.037], [3.336, 7.563, 11.058], [2.78, 1.459, 6.398], [3.868, 1.585, 10.086], [8.992, 4.563, 5.792], [7.799, 6.498, 11.171], [10.44, 6.802, 5.802], [5.803, 1.295, 13.051], [10.389, 5.257, 6.275], [1.217, 10.012, 12.749], [3.793, 6.082, 8.411], [10.364, 9.593, 11.895], [9.411, 3.823, 10.128], [6.926, 1.154, 11.936], [3.939, 5.173, 5.298], [8.042, 10.459, 7.789], [7.034, 8.044, 7.666], [0.086, 0.824, 7.725], [4.993, 6.322, 7.368], [9.786, 8.22, 6.16], [7.77, 4.099, 6.782], [8.402, 9.109, 9.947], [9.235, 4.966, 9.001], [4.969, 0.464, 9.625], [6.305, 4.276, 6.124], [5.329, 0.082, 6.405], [8.881, 3.78, 11.733], [7.97, 1.132, 6.677], [10.423, 5.112, 7.909], [2.102, 8.775, 13.303], [4.535, 5.245, 18.032], [9.876, 3.559, 20.023], [5.723, 7.01, 23.67], [9.844, 7.005, 20.061], [4.6, 3.558, 20.104], [2.222, 3.372, 16.117], [4.536, 10.448, 19.971], [4.679, 8.63, 17.978], [8.486, 1.758, 21.908], [1.766, 8.755, 23.297], [4.352, 0.006, 22.197], [4.314, 1.808, 17.98], [9.599, 3.508, 22.197], [5.932, 5.161, 19.499], [5.764, 5.253, 21.714], [9.932, 5.362, 18.115], [9.942, 8.65, 18.102], [2.044, 5.52, 17.902], [8.165, 7.004, 23.723], [2.913, 0.006, 23.721], [3.237, 5.256, 21.909], [1.596, 1.236, 17.733], [0.472, 7.008, 23.669], [1.827, 3.406, 19.351], [5.723, 3.506, 23.672], [0.515, 8.754, 21.712], [2.913, 3.506, 23.724], [1.765, 5.256, 23.296], [8.164, 0.005, 23.721], [7.018, 8.755, 23.298], [1.859, 10.491, 19.845], [1.766, 1.754, 23.297], [8.763, 7.138, 16.236], [0.514, 5.256, 21.71], [9.82, 10.422, 20.011], [0.804, 8.706, 19.663], [4.599, 7.005, 20.061], [3.236, 1.757, 21.908], [8.488, 8.755, 21.908], [8.485, 5.257, 21.907], [8.518, 6.974, 18.374], [9.041, 10.21, 16.276], [1.919, 6.954, 19.991], [9.496, 1.759, 18.17], [8.164, 3.507, 23.724], [5.764, 1.748, 21.715], [3.333, 7.002, 18.505], [0.513, 1.747, 21.713], [3.118, 3.614, 17.778], [7.038, 6.964, 19.799], [7.016, 1.754, 23.299], [5.959, 8.778, 19.531], [3.112, 10.459, 18.1], [0.768, 5.238, 19.613], [0.645, 1.674, 19.512], [8.699, 3.709, 18.148], [4.351, 3.507, 22.201], [5.581, 1.793, 19.598], [2.913, 7.005, 23.722], [5.764, 8.754, 21.714], [7.336, 5.328, 17.907], [9.602, 0.007, 22.195], [7.016, 5.256, 23.299], [3.236, 8.756, 21.907], [0.473, 3.508, 23.666], [4.351, 7.008, 22.198], [5.724, 0.007, 23.67], [0.472, 0.006, 23.669], [6.967, 0.295, 19.284], [8.668, 10.36, 18.282], [6.975, 3.244, 19.206], [9.602, 7.006, 22.195], [0.933, 0.197, 14.232], [0.053, 1.815, 15.78], [1.944, 9.319, 14.999], [2.152, 8.628, 18.119], [3.249, 10.028, 15.984], [8.924, 3.647, 16.208], [0.822, 8.182, 15.686], [7.37, 8.712, 18.019], [2.654, 5.719, 14.319], [0.756, 5.589, 15.812], [5.139, 6.973, 14.801], [3.91, 2.378, 14.029], [9.76, 8.59, 16.252], [5.572, 9.039, 15.689], [1.71, 5.218, 12.113], [7.22, 5.271, 15.266], [5.004, 4.385, 14.69]]}, "structure_after_r2SCAN": {"cell_angstrom": [10.5, 10.5, 29.0], "elements": "O O O O Si O O Si O O O Si O O Si O O Si O O O O O O O O O O Si O Si O Si O O Si O Si O O O O Si O Si O O Si O O Si Si Si O O Si O O O O O Si Si O Si Si O Si Si Si O O O O O O O O O O O Hf Hf O Hf Hf O O O O O O O O O O O O O Hf O Hf O Hf O O O Hf O O O O Hf O O O O O Hf O Hf O Hf Hf Hf Hf Hf Hf Hf Hf O O O Hf Hf O O Hf O O O Hf O Hf O Sr Al O O O O O O Sr O Sr Al Sr Sr Sr O", "tags": "10111101010011110011001101001001100010001001010101010111000000010100100111211111222121211122212122222212121112221111221211211111212212222222111211111111111111111", "positions_angstrom": [[1.197, 1.876, 9.95], [8.316, 8.392, 5.454], [4.251, 5.529, 12.386], [2.167, 0.521, 11.922], [2.5, 1.836, 10.982], [7.8, 5.063, 11.974], [6.318, 6.711, 5.276], [3.939, 5.423, 14.067], [1.421, 1.264, 5.529], [6.321, 0.958, 10.326], [6.534, 1.057, 5.954], [5.37, 5.598, 5.967], [4.383, 9.582, 10.165], [4.216, 5.428, 9.807], [8.659, 9.249, 11.464], [10.054, 4.028, 12.758], [9.181, 1.003, 5.596], [1.27, 0.757, 8.826], [7.756, 10.341, 12.21], [7.94, 2.439, 11.905], [0.269, 9.429, 5.73], [5.67, 9.144, 5.762], [8.397, 7.738, 12.078], [3.194, 7.622, 8.582], [2.613, 5.385, 7.57], [6.18, 6.816, 10.939], [7.86, 4.992, 8.132], [8.038, 2.604, 7.312], [4.6, 6.399, 11.1], [3.978, 0.631, 5.73], [2.709, 4.539, 6.186], [8.868, 6.3, 9.954], [3.093, 8.683, 9.81], [3.137, 3.019, 6.483], [5.168, 0.045, 8.028], [8.206, 8.943, 8.354], [1.777, 9.704, 9.538], [0.126, 0.5, 6.113], [1.202, 4.577, 5.594], [2.591, 0.856, 7.9], [2.585, 3.097, 11.91], [9.595, 8.329, 7.776], [6.825, 8.054, 6.037], [3.405, 7.537, 11.02], [2.78, 1.459, 6.398], [3.829, 1.593, 10.06], [8.992, 4.563, 5.792], [7.784, 6.499, 11.188], [10.44, 6.802, 5.802], [5.666, 1.32, 12.951], [10.389, 5.257, 6.275], [1.056, 9.908, 12.407], [3.793, 6.082, 8.411], [10.212, 9.728, 11.485], [9.418, 3.837, 10.148], [6.831, 1.186, 11.899], [3.939, 5.173, 5.298], [8.042, 10.459, 7.789], [7.034, 8.044, 7.666], [0.086, 0.824, 7.725], [4.993, 6.322, 7.368], [9.786, 8.22, 6.16], [7.77, 4.099, 6.782], [8.168, 9.046, 9.933], [9.235, 4.966, 9.001], [4.95, 0.486, 9.608], [6.305, 4.276, 6.124], [5.329, 0.082, 6.405], [8.857, 3.768, 11.736], [7.97, 1.132, 6.677], [10.423, 5.112, 7.909], [1.758, 8.5, 12.775], [3.882, 4.685, 17.468], [9.182, 2.97, 19.43], [5.02, 6.41, 23.067], [9.173, 6.42, 19.452], [3.894, 2.968, 19.484], [1.658, 2.841, 15.591], [3.86, 9.878, 19.383], [4.044, 8.037, 17.452], [7.783, 1.158, 21.305], [1.063, 8.155, 22.694], [3.649, -0.594, 21.594], [3.682, 1.24, 17.367], [8.896, 2.908, 21.594], [5.274, 4.59, 18.907], [5.061, 4.653, 21.111], [9.291, 4.76, 17.513], [9.319, 8.087, 17.481], [1.391, 4.928, 17.36], [7.462, 6.404, 23.12], [2.21, -0.594, 23.118], [2.534, 4.656, 21.306], [0.951, 0.641, 17.174], [-0.231, 6.408, 23.066], [1.136, 2.813, 18.799], [5.02, 2.906, 23.069], [-0.188, 8.154, 21.109], [2.21, 2.906, 23.122], [1.062, 4.656, 22.694], [7.461, -0.595, 23.118], [6.315, 8.155, 22.695], [1.182, 9.904, 19.294], [1.063, 1.154, 22.694], [8.215, 6.551, 15.656], [-0.189, 4.656, 21.108], [9.128, 9.812, 19.417], [0.145, 8.127, 19.068], [3.932, 6.414, 19.478], [2.533, 1.157, 21.305], [7.785, 8.155, 21.305], [7.782, 4.657, 21.304], [7.883, 6.381, 17.769], [8.336, 9.602, 15.661], [1.253, 6.383, 19.404], [8.839, 1.164, 17.583], [7.461, 2.907, 23.121], [5.061, 1.148, 21.112], [2.674, 6.431, 17.919], [-0.19, 1.147, 21.11], [2.491, 3.073, 17.293], [6.384, 6.376, 19.208], [6.313, 1.154, 22.696], [5.308, 8.175, 18.964], [2.488, 9.886, 17.565], [0.1, 4.661, 19.025], [-0.025, 1.08, 18.929], [8.032, 3.123, 17.584], [3.648, 2.907, 21.598], [4.92, 1.217, 19.002], [2.21, 6.405, 23.119], [5.061, 8.154, 21.111], [6.702, 4.744, 17.335], [8.899, -0.593, 21.592], [6.313, 4.656, 22.696], [2.533, 8.156, 21.304], [-0.23, 2.908, 23.064], [3.648, 6.408, 21.595], [5.021, -0.593, 23.067], [-0.231, -0.594, 23.066], [6.277, -0.273, 18.599], [8.019, 9.78, 17.678], [6.294, 2.668, 18.63], [8.899, 6.406, 21.592], [0.655, -0.16, 13.925], [-0.578, 1.296, 15.266], [1.487, 8.785, 14.536], [1.502, 8.063, 17.529], [2.795, 9.447, 15.521], [8.293, 3.048, 15.658], [0.218, 7.698, 15.003], [6.734, 8.116, 17.449], [2.344, 5.645, 14.175], [0.159, 4.999, 15.2], [4.942, 6.53, 14.671], [3.488, 1.929, 13.956], [9.162, 8.026, 15.637], [5.265, 8.634, 15.378], [1.624, 5.272, 11.933], [6.806, 4.707, 14.668], [4.484, 3.975, 14.506]]}, "run_times": ["melt and quench of 2 cells with the learned potential PET-MAD, 64 runs (161 atoms): 2,512 to 5,317 s each on 4 vCPUs (AMD EPYC, Intel Xeon).", "r²SCAN relaxation, 128 runs (161 atoms): 124 to 1,238 s each on 16 vCPUs (AMD EPYC, Intel Xeon).", "HSE06 single point, 4 runs (161 atoms): 548 to 778 s each on 16 vCPUs (AMD EPYC, Intel Xeon)."]}